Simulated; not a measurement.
{"formula": "CsPb2VBr8", "space_group": "P-1", "property": "electric field gradients and quadrupole couplings", "method": {"name": "r²SCAN+U+rVV10 (U = 1 eV on V)", "program": "dft", "known_error": "In our tests on 74 crystals, none a known magnet or with a U, 83 quadrupole couplings lay typically 10% from the measured ones, but small ones can be far off, and in four salts with nearly degenerate d orbitals Fe's Mössbauer splittings were mostly 1.6 to 3 times too large."}, "notes": ["The gradients are for atoms at rest. Vzz is the tensor's principal value of largest size. A coupling is the size of eQVzz/h, for the isotope's tabulated quadrupole moment Q (Stone, IAEA, INDC(NDS)-0833, 2021). A site's number counts its element's sites in the structure's order.", "Spin–orbit coupling is left out, which can move the gradients at and beside Pb. In our tests it moved some heavy elements' by next to nothing, and Bi's in Bi₂Se₃ by over half.", "We haven't compared a gradient at Pb with measurement, so the known error doesn't cover it.", "The gradients are those of the magnetic state, whose order, uneven filling of the orbitals or slight distortion can give a site a gradient or an asymmetry that the structure's symmetry forbids. Where it makes a site's atoms differ, the largest is given. An NQR line leaves out the hyperfine field of that order, which would split it.", "The remaining notes are on the crystal's structure and ground state.", "In our tests on five chlorides and bromides, the gap in r²SCAN with a U was up to 1.5 eV too narrow.", "r²SCAN+U+rVV10 can choose the wrong magnetic order, or give one to a crystal that really has none."], "caution": "Some of these results are doubtful; see the notes after them.", "structure": {"cell": {"a": 7.072, "b": 6.951, "c": 8.53, "alpha": 71.8, "beta": 91.42, "gamma": 92.22}, "sites": [["Cs", "1a", 0, 0, 0], ["Pb", "2i", 0.4537, 0.4789, 0.2621], ["V", "1g", 0, 0.5, 0.5], ["Br", "2i", 0.0376, 0.4334, 0.219], ["Br", "2i", 0.2541, 0.7783, 0.4187], ["Br", "2i", 0.2462, 0.2391, 0.6215], ["Br", "2i", 0.4769, 0.7835, 0.9409]], "relaxed_in": "r²SCAN+U+rVV10 (U = 1 eV on V)", "starting_structure": "a calculated one from the Alexandria database"}, "values": {"sites": {"Cs": {"Vzz_1e21_V_per_m2": -3.07, "asymmetry": 0.91, "isotope": "133Cs", "quadrupole_coupling_size_MHz": 0.255, "highest_NQR_line_MHz": 0.05}, "Pb": {"Vzz_1e21_V_per_m2": -9.24, "asymmetry": 0.33}, "V": {"Vzz_1e21_V_per_m2": -8.55, "asymmetry": 0.05, "isotope": "51V", "quadrupole_coupling_size_MHz": 10.7, "highest_NQR_line_MHz": 2.3}, "Br1": {"Vzz_1e21_V_per_m2": -17.4, "asymmetry": 0.29, "Vzz_axis": "at 87° to its shortest bond (to V)", "isotope": "79Br", "quadrupole_coupling_size_MHz": 130, "highest_NQR_line_MHz": 65.8}, "Br2": {"Vzz_1e21_V_per_m2": 13.7, "asymmetry": 0.36, "Vzz_axis": "towards a neighbouring V", "isotope": "79Br", "quadrupole_coupling_size_MHz": 102, "highest_NQR_line_MHz": 52.3}, "Br3": {"Vzz_1e21_V_per_m2": 13.7, "asymmetry": 0.55, "Vzz_axis": "towards a neighbouring V", "isotope": "79Br", "quadrupole_coupling_size_MHz": 102, "highest_NQR_line_MHz": 53.7}, "Br4": {"Vzz_1e21_V_per_m2": 13.1, "asymmetry": 0.97, "Vzz_axis": "at 27° to its shortest bond (to Pb)", "isotope": "79Br", "quadrupole_coupling_size_MHz": 97.7, "highest_NQR_line_MHz": 55.9}}}, "ground_state": {"method": "r²SCAN+U+rVV10", "program": "dft", "energy_above_hull_meV_per_atom": 26, "magnetic_order": "antiferromagnetic", "kind_of_order_is_decided_in_this_method": false}, "notes_on_the_results": {"notes": ["By Löwdin's projections, Br1's p orbital along the axis of Vzz holds 1.90 electrons, and the two across it 1.75 each on average; Br2's p orbital along the axis of Vzz holds 1.73 electrons, and the two across it 1.83 each on average; Br3's p orbital along the axis of Vzz holds 1.72 electrons, and the two across it 1.82 each on average. These counts move charge from anions to cations, so they compare only between sites with like neighbours, and to about 0.03 electron. In our tests an imbalance of under 0.2 electron followed the gradient poorly.", "Where the asymmetry is near 1, Vzz's sign and axis say little.", "The remaining notes are on the crystal's structure and ground state.", "The magnetic order is undecided, since the lowest states are too close to rank with confidence.", "The gap depends on the order: in r²SCAN+U+rVV10 and on the same k-points, another state, with a net moment of 2.0 μB per formula unit, has a gap that is 0.17 eV narrower.", "The electrons with a U may settle in several states, and this is the lowest that a search found in this cell."]}, "run_times": {"this_property": ["r²SCAN+U+rVV10 single point with electric field gradients (24 atoms, 48 k-points, spin-polarised): 2.1 min on 16 vCPUs (Intel Xeon).", "r²SCAN+U+rVV10 single point (24 atoms, 48 k-points, spin-polarised): 3.2 min on 16 vCPUs (Intel Xeon).", "Together these used 85 vCPU-minutes."]}}